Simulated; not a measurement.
{"formula": "Y7RuI12", "space_group": "R-3", "property": "relaxed structure and formation energy", "method": {"name": "r²SCAN+rVV10", "program": "our DFT code", "known_error": "On compounds with a large volume per atom in our tests, it missed measured formation enthalpies by 0.06 eV per atom and volumes by 1.7% on average. Its competing phases and elements may have used any of our builds. Put on one zero, their energies agreed within 0.13 meV per atom in nine of ten, but about one magnetic run in fifty ended in another state."}, "notes": ["A learned potential took the relaxation's first steps, and DFT finished it. No distortion of lower symmetry was looked for, except any that an order of spins or orbitals brings, so the crystal may be unstable against one.", "The values with spin–orbit coupling rest on a further run, with no atom moved and the spins started along c. All the others leave it out. In our tests on six compounds, our DFT code and VASP differed by 0.01 eV per atom on average in the coupling's effect on the formation energy.", "The hull is built from a list of measured and predicted phases of these elements, in the same method. Most of those were relaxed by a learned potential and then loosely by DFT, which in a few left the potential's cell as it was.", "In our tests the cohesive energies of 22 transition metals missed by 0.4 eV per atom on average, and a compound carries its elements' errors in proportion.", "A label such as Y1 counts that element's sites, in the structure's order.", "Our list of phases has no other structure of this formula, so none was compared.", "Without a U, r²SCAN+rVV10 can turn an insulating oxide or halide with moments into a metal.", "r²SCAN+rVV10 can give a metal moments that are too large, or that the real one lacks, and can choose the wrong order."], "caution": "Some of these results are doubtful; see the notes after them.", "structure": {"cell": {"a": 15.468, "c": 10.7}, "sites": [["Y", "3a", 0, 0, 0], ["Y", "18f", 0.0449, 0.1608, 0.3613], ["Ru", "3b", 0, 0, 0.5], ["I", "18f", 0.0152, 0.5867, 0.1614], ["I", "18f", 0.0506, 0.1803, 0.8381]], "relaxed_in": "r²SCAN+rVV10", "before_relaxation": {"source": "a calculated one from the Materials Cloud three-dimensional crystals database, as copied in the data set Massive Atomic Diversity", "space_group": "R-3", "cell": {"a": 15.302, "c": 10.395}, "sites": [["Y", "3a", 0, 0, 0], ["Y", "18f", 0.0448, 0.1596, 0.3533], ["Ru", "3b", 0, 0, 0.5], ["I", "18f", 0.0179, 0.5873, 0.1612], ["I", "18f", 0.0521, 0.1857, 0.8421]]}}, "values": {"formation_energy_eV_per_atom": -1.413, "energy_above_hull_meV_per_atom": 0, "cohesive_energy_eV_per_atom": 4.14, "band_gap_eV": 0.0, "states_at_fermi_level_per_eV_per_atom": 0.25, "unenhanced_sommerfeld_coefficient_mJ_per_K2_per_mol_of_atoms": 0.6, "density_g_per_cm3": 5.05, "volume_Å3_per_atom": 36.95, "magnetic_order": "ferromagnetic", "kind_of_order_is_decided_in_this_method": false, "net_moment_μB_per_formula_unit": 1.01, "formation_energy_with_spin_orbit_eV_per_atom": -1.397, "band_gap_with_spin_orbit_eV": 0.0, "states_at_fermi_level_with_spin_orbit_per_eV_per_atom": 0.26, "dimensions_of_bonding": 3, "is_polar": false, "nearest_neighbours_Å": {"Y–Ru": 2.67, "Y–I": 3.03}, "neighbours": {"Y1": "6 I at 3.03 Å [YI₆ octahedron]", "Y2": "1 Ru at 2.67 Å and 5 I at 3.10 to 3.30 Å", "Ru": "6 Y at 2.67 Å [octahedron]", "I1": "3 Y (1 at 3.10, 1 at 3.14 and 1 at 3.30 Å)", "I2": "3 Y (1 at 3.03 and 2 at 3.19 Å)"}, "shortest_distances_of_other_pairs_Å": {"Y–Y": 3.71}, "lowest_mixture_of_other_formulas": [{"formula": "Y6RuI10", "space_group": "P-1", "share_of_atoms": 0.85, "formation_energy_eV_per_atom": -1.398, "structure_is_from": "the Materials Project"}, {"formula": "YI2", "space_group": "R3m", "share_of_atoms": 0.15, "formation_energy_eV_per_atom": -1.493, "structure_is_from": "Alexandria"}], "energy_above_that_mixture_meV_per_atom": -1}, "notes_on_the_results": {"notes": ["The states at the Fermi level are averaged over about 0.1 eV. Its bands overlap so little that this average may be what gives it most of them, so they and the Sommerfeld coefficient are only rough.", "Through its 6 I, Y1 shares edges with 6 Y. Through its 5 I, Y2 shares edges with 2 Y, and corners with 6 Y (Y–I–Y 73 to 170°). That count leaves out Ru.", "The formation energy is relative to hcp Y (ferromagnetic in r²SCAN+rVV10, unlike the real metal; the moments lower that metal by about 40 meV per Y atom), hcp Ru and solid I₂.", "The relaxed crystal is itself among the listed phases, one built by analogy with a form of Tb₇RuI₁₂.", "The magnetic order is undecided, since a rougher run with opposed spins, which are slight within the atomic spheres, ended near or below parallel spins and wasn't followed up.", "Any gap is under 0.05 eV, as the valence and conduction bands touch or nearly do.", "With spin–orbit coupling it has no gap, as the valence and conduction bands, of both spins together, touch. Without it there is none, as they touch."]}, "run_times": {"relaxation_and_ground_state": ["Our DFT code, r²SCAN+rVV10 single point, 7 runs: from 12 s (20 atoms, 54 k-points, light settings) to 2.7 min (40 atoms, 32 k-points, spin-polarised, light settings) on 16 vCPUs (AMD EPYC), summing to 4.5 min.", "Our DFT code, r²SCAN+rVV10 relaxation, 4 runs (20 atoms): from 30 s (162 k-points, 2 steps) to 64 s (4×4×4 k-mesh, spin-polarised, 7 steps) on 16 vCPUs (AMD EPYC), summing to 2.9 min.", "Our DFT code, r²SCAN+rVV10 single point with band energies, 4 runs (20 atoms, 5×5×5 k-mesh, spin-polarised): from 52 s (bands at 19 k-points) to 96 s (bands at 86 k-points) on 16 vCPUs (AMD EPYC), summing to 4.5 min.", "Our DFT code, r²SCAN+rVV10 single point with density of states (20 atoms, 3×3×3 k-mesh, 6×6×6 k-mesh for the density of states, spin-polarised): 65 s on 16 vCPUs (AMD EPYC).", "Our DFT code, r²SCAN+rVV10+SOC single point with density of states (20 atoms, 3×3×3 k-mesh, 6×6×6 k-mesh for the density of states): 13 min on 16 vCPUs (AMD EPYC).", "Our DFT code, r²SCAN+rVV10+SOC single point with band energies (20 atoms, 3×3×3 k-mesh, bands at 16 k-points): 64 s on 16 vCPUs (AMD EPYC).", "Together these used 7.1 vCPU-hours."]}}